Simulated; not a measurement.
{"material": "amorphous SiO₂/largely crystalline HfO₂ with an oxide layer of 75% Ca and 25% La", "family": "dipole layers between amorphous silica and largely crystalline hafnia", "design": {"dopant": "La", "codopant": "Ca", "share": 75}, "added_cations_1e14_per_cm2": {"Ca": 5.44, "La": 1.81}, "method": "Learned potentials made this structure. NEP89 quenched the two films, and PET-MAD relaxed them, and then, with every mass set to 25 u, melted the middle of the stack at 5000 K, held it at 3200 K for 4.5 ps, cooled it to 1400 K in 9 ps and then to 100 K, and relaxed it. r²SCAN at 500 eV (PAW, Γ point, dipole correction) then relaxed it for up to 12 steps, towards 0.12 eV/Å. Atoms tagged 0 stayed where the potentials put them, and those tagged 2 moved as one body. The undoped stacks' and crystalline oxides' values were calculated beforehand in the DFT code, with the same PAW files. A threshold shift is the vacuum step of a blank, which is the same stack with a layer of HfO₂, less this stack's.", "check_against_measurements": "This method missed its check: for six elements, differences between mean shifts were 0.32 V off, where 0.25 was allowed and predicting no change gives 0.44. That supports a large change's direction, and not its size. The other quantities are unchecked. No measured shift was compared for Ca.", "limits": "There is no silicon channel, gate metal or fixed charge, and the layer was put at the interface by hand. The potentials have no explicit long-range electrostatics. PET-MAD's energies favour large dipoles more than r²SCAN's do, so it probably exaggerates differences between layers. The slab's free faces can set its gap. The melt's height is fixed by an assumed volume for each oxide, which the added thickness mostly repeats.", "note": "This is one small glass. Its step scatters from glass to glass by 0.6 to 1.2 V, depending on the layer, so only the mean of many is a prediction. A state's shares are as the DFT code divides it among the atoms, and another division would give other shares.", "zero_of_the_shifts": "The blank only adds HfO₂ to HfO₂, which should shift nothing, yet its vacuum step lies 0.26 ± 0.05 V from that of the stack with no layer, for an unknown cause. So the zero of these shifts is unsure by about that much, and those from the blank were mostly more negative than the measured ones.", "threshold_shift_of_all_cells_V": {"mean": -0.811, "standard_error": 0.077, "cells": 128, "mean_from_the_stack_with_no_layer": -0.547}, "r2SCAN": {"vacuum_step_hafnia_less_silica_eV": -0.651, "slab_gap_eV": 4.388, "highest_filled_state_shares": {"O": 0.95, "Si": 0.0, "Hf": 0.04, "Ca": 0.0, "La": 0.0}, "lowest_empty_state_shares": {"O": 0.66, "Si": 0.16, "Hf": 0.03, "Ca": 0.09, "La": 0.06}, "threshold_shift_V": -0.942, "largest_force_left_eV_per_angstrom": 0.105, "dopants": {"Ca": {"effective_coordination_number": 4.38, "oxygen_bond_angstrom": 2.285, "share_of_its_oxygens_on_Si": 0.71, "share_of_its_oxygens_on_Hf": 0.33}, "La": {"effective_coordination_number": 5.91, "oxygen_bond_angstrom": 2.447, "share_of_its_oxygens_on_Si": 0.42, "share_of_its_oxygens_on_Hf": 0.67}}, "Si_O_Si_bridges": 42, "oxygens_on_one_Si": 12, "O_O_bonds": 0}, "structure_from_the_learned_potentials": {"cell_angstrom": [10.5, 10.5, 28.0], "elements": "O O O Si O Si O Si O O O Si Si O Si O Si O O Si O O O Si Si O O O Si Si O Si O Si O Si O Si O Si O O Si O Si O O O O Si O O O O O O O O O O Si O Si O Si O O O O O Si O O O O O Hf O Hf Hf Hf Hf O O O O Hf O O Hf O O Hf O O Hf O O Hf O O O Hf O O O O Hf O Hf Hf O O O Hf O Hf O Hf O Hf O O Hf O O O O O O O O O O Hf Hf O Hf O Hf O O Hf O O Ca O O O O La La Ca Ca O O Ca O O Ca Ca", "tags": "00010110010111000001011011011100011010101001101101001010110000110101000111112111221121212222221222112111212122122211121211122221211211212212211211111111111111111", "positions_angstrom": [[5.747, 2.725, 7.415], [1.735, 3.892, 5.446], [0.318, 4.396, 7.593], [6.301, 3.013, 8.907], [6.294, 5.914, 7.275], [3.615, 3.637, 10.649], [2.386, 3.89, 9.582], [0.259, 4.372, 5.966], [9.318, 0.576, 5.185], [4.519, 5.792, 14.151], [5.131, 6.697, 5.179], [0.029, 6.435, 11.181], [1.196, 4.82, 8.942], [2.836, 1.716, 14.223], [8.843, 1.992, 5.845], [10.344, 5.91, 5.562], [7.461, 5.685, 8.377], [9.013, 8.357, 5.825], [1.593, 8.544, 7.549], [7.438, 6.704, 11.414], [6.5, 4.325, 5.224], [5.615, 8.947, 9.583], [7.079, 2.055, 13.846], [5.953, 2.95, 5.826], [1.666, 7.752, 8.948], [7.207, 6.449, 9.806], [3.918, 0.04, 8.412], [0.217, 5.137, 10.202], [4.218, 4.812, 15.444], [4.307, 8.962, 8.756], [9.634, 3.344, 5.355], [9.035, 6.769, 6.027], [1.346, 0.962, 8.217], [3.062, 1.146, 12.707], [4.071, 0.109, 17.067], [6.416, 5.857, 5.646], [0.517, 7.734, 10.145], [2.049, 9.017, 6.066], [7.089, 1.802, 9.654], [10.226, 0.905, 8.248], [6.353, 5.687, 12.238], [4.352, 7.884, 7.518], [3.193, 3.701, 6.174], [1.919, 6.221, 8.558], [4.728, 6.018, 12.504], [0.735, 9.336, 5.209], [2.966, 8.435, 9.683], [3.864, 4.956, 11.617], [9.304, 1.963, 7.414], [8.358, 1.465, 10.603], [8.743, 6.346, 7.599], [9.842, 10.011, 7.521], [0.889, 6.722, 12.504], [4.4, 3.028, 5.261], [7.279, 8.088, 12.192], [3.531, 5.275, 6.655], [5.024, 3.434, 9.825], [3.254, 2.356, 11.566], [7.236, 1.981, 5.51], [2.794, 10.474, 6.174], [9.833, 9.723, 5.921], [7.792, 6.409, 5.071], [8.284, 1.417, 13.01], [8.803, 2.5, 11.824], [3.943, 6.858, 6.282], [9.653, 0.99, 9.765], [7.516, 4.09, 8.694], [4.496, 0.363, 12.855], [2.828, 7.73, 5.468], [3.059, 2.506, 7.297], [2.815, 0.906, 7.526], [4.29, 7.563, 12.409], [2.209, 8.925, 15.322], [2.3, 0.201, 18.903], [2.37, 7.971, 19.218], [9.301, 2.723, 19.196], [0.559, 5.587, 22.498], [5.873, 9.469, 15.329], [9.254, 4.089, 17.365], [0.524, 1.31, 18.754], [2.31, 8.252, 21.394], [7.558, 5.588, 22.498], [2.25, 2.712, 19.242], [0.52, 2.696, 17.221], [7.56, 6.84, 20.915], [7.511, 7.954, 17.335], [9.308, 8.251, 21.397], [5.786, 8.013, 19.234], [7.557, 4.116, 21.111], [5.806, 3.0, 21.4], [0.558, 9.366, 21.111], [9.307, 4.44, 22.926], [7.56, 0.336, 22.504], [7.556, 1.589, 20.923], [9.283, 4.734, 15.375], [0.559, 0.335, 22.505], [5.813, 9.688, 22.926], [2.308, 4.438, 22.928], [2.158, 3.886, 17.493], [2.463, 5.429, 18.806], [7.561, 9.369, 21.107], [5.759, 5.452, 19.108], [7.548, 6.59, 18.802], [9.35, 0.163, 19.005], [5.803, 1.632, 22.877], [0.659, 7.84, 17.328], [2.307, 6.88, 22.866], [0.616, 6.546, 18.838], [5.808, 6.883, 22.868], [4.057, 5.588, 22.496], [5.893, 3.985, 17.675], [4.055, 4.114, 21.108], [9.306, 9.687, 22.929], [9.31, 1.63, 22.877], [5.911, 9.305, 17.462], [9.341, 7.966, 19.208], [2.306, 9.229, 17.396], [2.306, 1.628, 22.879], [9.317, 9.158, 17.468], [5.806, 4.442, 22.922], [4.031, 1.339, 18.79], [7.678, 10.454, 17.156], [5.837, 2.725, 19.275], [2.306, 2.997, 21.403], [0.558, 6.839, 20.913], [4.059, 6.84, 20.913], [2.311, 9.686, 22.924], [5.829, 0.247, 18.916], [9.311, 6.881, 22.87], [4.53, 5.52, 16.891], [0.53, 10.427, 17.07], [0.558, 1.588, 20.921], [4.036, 2.824, 17.369], [7.531, 2.714, 17.234], [9.306, 3.0, 21.402], [4.124, 6.696, 18.764], [4.055, 1.589, 20.921], [5.811, 8.252, 21.394], [9.317, 5.457, 18.928], [4.061, 0.335, 22.504], [4.063, 9.368, 21.11], [4.115, 8.058, 17.218], [7.646, 1.332, 18.758], [0.558, 4.115, 21.111], [1.865, 0.108, 12.421], [7.427, 4.253, 14.278], [7.765, 0.39, 11.733], [9.486, 8.409, 15.465], [8.986, 6.255, 11.681], [7.467, 5.213, 17.254], [4.986, 1.288, 15.094], [0.282, 6.586, 15.189], [0.914, 0.288, 14.696], [4.195, 8.117, 14.837], [2.666, 4.438, 15.522], [0.577, 5.241, 17.191], [7.892, 9.173, 14.245], [9.276, 0.557, 13.899], [5.461, 3.752, 15.398], [5.821, 9.622, 11.552], [2.234, 8.508, 11.914]]}, "structure_after_r2SCAN": {"cell_angstrom": [10.5, 10.5, 28.0], "elements": "O O O Si O Si O Si O O O Si Si O Si O Si O O Si O O O Si Si O O O Si Si O Si O Si O Si O Si O Si O O Si O Si O O O O Si O O O O O O O O O O Si O Si O Si O O O O O Si O O O O O Hf O Hf Hf Hf Hf O O O O Hf O O Hf O O Hf O O Hf O O Hf O O O Hf O O O O Hf O Hf Hf O O O Hf O Hf O Hf O Hf O O Hf O O O O O O O O O O Hf Hf O Hf O Hf O O Hf O O Ca O O O O La La Ca Ca O O Ca O O Ca Ca", "tags": "00010110010111000001011011011100011010101001101101001010110000110101000111112111221121212222221222112111212122122211121211122221211211212212211211111111111111111", "positions_angstrom": [[5.747, 2.725, 7.415], [1.735, 3.892, 5.446], [0.318, 4.396, 7.593], [6.327, 2.999, 8.886], [6.294, 5.914, 7.275], [3.64, 3.662, 10.53], [2.423, 3.9, 9.47], [0.259, 4.372, 5.966], [9.318, 0.576, 5.185], [4.552, 5.916, 13.889], [5.131, 6.697, 5.179], [0.092, 6.444, 11.092], [1.224, 4.836, 8.899], [2.865, 1.703, 13.994], [8.843, 1.992, 5.845], [10.344, 5.91, 5.562], [7.461, 5.685, 8.377], [9.013, 8.357, 5.825], [1.593, 8.544, 7.549], [7.528, 6.716, 11.348], [6.5, 4.325, 5.224], [5.689, 8.975, 9.471], [7.094, 2.088, 13.653], [5.953, 2.95, 5.826], [1.693, 7.767, 8.942], [7.261, 6.493, 9.76], [3.918, 0.04, 8.412], [0.252, 5.121, 10.16], [4.285, 4.792, 15.044], [4.324, 8.969, 8.742], [9.634, 3.344, 5.355], [9.035, 6.769, 6.027], [1.346, 0.962, 8.217], [2.981, 1.145, 12.469], [4.222, -0.059, 16.622], [6.416, 5.857, 5.646], [0.493, 7.748, 10.073], [2.049, 9.017, 6.066], [7.1, 1.758, 9.589], [10.226, 0.905, 8.248], [6.424, 5.683, 12.095], [4.352, 7.884, 7.518], [3.193, 3.701, 6.174], [1.944, 6.24, 8.539], [4.8, 6.065, 12.258], [0.735, 9.336, 5.209], [2.99, 8.448, 9.675], [3.891, 4.996, 11.452], [9.304, 1.963, 7.414], [8.373, 1.461, 10.537], [8.743, 6.346, 7.599], [9.842, 10.011, 7.521], [1.041, 6.704, 12.354], [4.4, 3.028, 5.261], [7.372, 8.103, 12.09], [3.531, 5.275, 6.655], [5.07, 3.445, 9.782], [3.279, 2.38, 11.415], [7.236, 1.981, 5.51], [2.794, 10.474, 6.174], [9.833, 9.723, 5.921], [7.792, 6.409, 5.071], [8.355, 1.486, 12.907], [8.807, 2.559, 11.692], [3.943, 6.858, 6.282], [9.68, 0.962, 9.755], [7.516, 4.09, 8.694], [4.31, 0.178, 12.557], [2.828, 7.73, 5.468], [3.059, 2.506, 7.297], [2.815, 0.906, 7.526], [4.424, 7.607, 12.072], [2.346, 8.882, 14.824], [2.487, 0.027, 18.456], [2.577, 7.81, 18.724], [9.505, 2.556, 18.681], [0.761, 5.415, 21.995], [6.046, 9.489, 14.888], [9.428, 3.905, 16.87], [0.707, 1.14, 18.285], [2.512, 8.079, 20.891], [7.76, 5.416, 21.995], [2.447, 2.541, 18.743], [0.726, 2.487, 16.699], [7.762, 6.668, 20.412], [7.691, 7.789, 16.813], [9.51, 8.079, 20.894], [5.976, 7.85, 18.724], [7.759, 3.944, 20.608], [6.008, 2.828, 20.897], [0.76, 9.194, 20.608], [9.509, 4.268, 22.423], [7.762, 0.163, 22.001], [7.758, 1.417, 20.42], [9.509, 4.541, 14.905], [0.761, 0.162, 22.002], [6.015, 9.516, 22.423], [2.511, 4.266, 22.425], [2.326, 3.728, 17.028], [2.629, 5.264, 18.359], [7.763, 9.197, 20.604], [5.969, 5.288, 18.633], [7.717, 6.421, 18.285], [9.535, -0.002, 18.554], [6.006, 1.46, 22.374], [0.88, 7.65, 16.856], [2.509, 6.708, 22.363], [0.792, 6.358, 18.362], [6.01, 6.711, 22.365], [4.259, 5.415, 21.993], [6.052, 3.838, 17.21], [4.257, 3.942, 20.605], [9.508, 9.514, 22.426], [9.512, 1.458, 22.374], [6.108, 9.159, 16.987], [9.53, 7.779, 18.713], [2.492, 9.074, 16.942], [2.508, 1.456, 22.376], [9.521, 8.984, 17.018], [6.008, 4.27, 22.419], [4.207, 1.174, 18.316], [7.903, 10.282, 16.677], [6.014, 2.56, 18.778], [2.508, 2.825, 20.9], [0.76, 6.667, 20.41], [4.261, 6.668, 20.41], [2.513, 9.513, 22.421], [6.026, 0.094, 18.415], [9.513, 6.709, 22.367], [4.604, 5.337, 16.545], [0.716, 10.245, 16.671], [0.76, 1.415, 20.418], [4.221, 2.636, 16.858], [7.684, 2.557, 16.75], [9.508, 2.827, 20.899], [4.296, 6.547, 18.286], [4.258, 1.416, 20.418], [6.013, 8.079, 20.891], [9.453, 5.285, 18.409], [4.263, 0.163, 22.001], [4.265, 9.195, 20.607], [4.303, 7.899, 16.705], [7.841, 1.169, 18.264], [0.76, 3.942, 20.608], [1.693, 0.241, 12.16], [7.528, 4.304, 14.004], [7.843, 0.385, 11.683], [9.714, 8.305, 15.028], [9.068, 6.258, 11.648], [7.611, 5.057, 16.68], [5.04, 1.264, 14.75], [0.485, 6.409, 14.754], [0.982, 0.368, 14.475], [4.364, 8.202, 14.397], [2.74, 4.41, 15.071], [0.74, 5.03, 16.769], [8.095, 9.226, 13.994], [9.376, 0.692, 13.801], [5.51, 3.741, 14.904], [5.888, 9.6, 11.445], [2.3, 8.641, 11.947]]}, "run_times": ["melt and quench of 2 cells with the learned potential PET-MAD, 64 runs (161 atoms): 1,942 to 5,912 s each on 4 vCPUs (AMD EPYC, Intel Xeon).", "r²SCAN relaxation, 128 runs (161 atoms): 113 to 760 s each on 16 vCPUs (AMD EPYC, Intel Xeon).", "HSE06 single point, 4 runs (161 atoms): 579 to 783 s each on 16 vCPUs (AMD EPYC, Intel Xeon)."]}